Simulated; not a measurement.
{"formula": "Sr2CdAs2", "space_group": "Cmc2_1", "property": "orbital make-up of the electronic states", "method": {"name": "r²SCAN+rVV10, with Löwdin's projections of the states", "program": "our DFT code", "known_error": "In our tests on 61 crystals, our DFT code and VASP agreed within 0.05 eV on a centre and 1 point on a share nine times in ten, but another choice of orbitals often changes a share by 10 to 60% of itself, and typically moves a centre by 0.1 eV, or by 0.3 for an early metal's d and 0.7 for a metal's p."}, "notes": ["Our DFT code projects the states on free atoms' orbitals, made orthogonal by Löwdin's method, and our own script averages over energy, so counts and shares are approximate.", "A shell's centre is the mean energy of the middle 80% of its filled states, over all its element's atoms, and its marks are the means around their 10% and 90% points. Its count includes its share of the bonds, so a formally empty shell has one too.", "In our tests against measurement (in arXiv:1505.05245 and arXiv:2007.11150), r²SCAN put the d states of Zn and Cd 1.6 to 3.2 eV too high.", "Energies are from the valence-band top, and states are counted down to −17 eV. A shell may have gaps between its marks, so its centre is a mean and needn't be a level. Weight in a distant band can pull a mark far out, and the centre too.", "The shares of the highest filled and the lowest empty state are means over any states that are degenerate with them. Those within 0.3 eV can differ, since a flatter band nearby can outweigh that state.", "The empty d shell of Sr is projected on for the shares, and not for the counts.", "The d shell of Sr is wide enough to take in part of the neighbours' states, so its weight in the filled states can be too high."], "caution": "Some of these results are doubtful; see the notes after them.", "values": {"filled_shells": {"Cd 4d": {"electrons_per_atom": 10.0, "centre_eV": -8.64, "lower_mark_eV": -9.2, "upper_mark_eV": -8.2}, "As 4s": {"electrons_per_atom": 1.8, "centre_eV": -9.93, "lower_mark_eV": -10.5, "upper_mark_eV": -7.3}, "As 4p": {"electrons_per_atom": 4.8, "centre_eV": -1.59, "lower_mark_eV": -3.5, "upper_mark_eV": -0.7}}, "shares_within_0.3_eV_of_the_valence_band_top_percent": {"As 4p": 83, "Sr 4d": 13, "Cd 4d": 2, "the rest": 2}, "shares_within_0.3_eV_of_the_conduction_band_bottom_percent": {"As 4s": 22, "Sr 4d": 19, "As 4p": 16, "the rest": 42}, "shares_of_the_highest_filled_state_percent": {"As 4p": 88, "Sr 4d": 8, "Cd 4d": 2, "the rest": 2}, "shares_of_the_lowest_empty_state_percent": {"As 4s": 27, "Sr 4d": 15, "As 4p": 9, "the rest": 48}}, "structure": {"cell": {"a": 4.446, "b": 16.887, "c": 7.595}, "sites": [["Sr", "4a", 0, 0.0344, 0], ["Sr", "4a", 0, 0.203, 0.3416], ["Cd", "4a", 0, 0.4044, 0.1565], ["As", "4a", 0, 0.1752, 0.7485], ["As", "4a", 0, 0.437, 0.7938]], "relaxed_in": "r²SCAN+rVV10", "starting_structure": "a measured one from the Crystallography Open Database"}, "ground_state": {"method": "r²SCAN+rVV10", "program": "our DFT code", "energy_above_hull_meV_per_atom": 0, "magnetic_order": "none"}, "notes_on_the_results": {"notes": ["The rest of the states lies in shells that aren't named, such as most elements' outer s, or in no orbital, as between the atoms. At the conduction-band bottom it is so large that the named shells are a poor description. Most metals' empty p shells aren't projected on, so their neighbours' counts and shares take in part of that weight.", "The remaining notes are on the crystal's structure and ground state.", "At its size, the gap in r²SCAN+rVV10 is typically 20 to 40% too narrow, by our tests, and can be under half the real one."]}, "run_times": {"this_property": ["Our DFT code, r²SCAN+rVV10 single point with density of states, 2 runs (10 atoms, 196 k-points, 1,352-point k-mesh for the density of states): 69 to 74 s each on 16 vCPUs (AMD EPYC).", "Of these, the runs added for the analysis of the shells (methods run: r²SCAN+rVV10) used 20 vCPU-minutes.", "Of these, the runs added for the analysis of the band edges (methods run: r²SCAN+rVV10) used 18 vCPU-minutes.", "A calculation may also rest on runs that weren't added for it."]}}